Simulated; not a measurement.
{"formula": "CsNaRu2O8", "space_group": "C2/m", "property": "altermagnetism and spin splitting", "method": {"name": "r²SCAN", "program": "dft", "known_error": "Its classing of a given order agreed with a second analysis for all 137 antiferromagnets in our tests, so it is as sure as the calculated order and structure."}, "notes": ["These values belong to the calculated collinear order, which may well not be the real one, and another order would have others.", "The remaining notes are on the crystal's structure and ground state.", "r²SCAN can choose the wrong magnetic order, or give one to a crystal that really has none."], "caution": "The crystal's structure or ground state is in some doubt; see the notes after the results.", "structure": {"cell": {"a": 8.751, "b": 6.148, "c": 8.661, "beta": 98.09}, "sites": [["Cs", "2a", 0, 0, 0], ["Na", "2c", 0, 0, 0.5], ["Ru", "4i", 0.4004, 0, 0.7049], ["O", "4i", 0.2671, 0, 0.54], ["O", "4i", 0.3303, 0, 0.8811], ["O", "8j", -0.0087, 0.2653, 0.2995]], "relaxed_in": "r²SCAN", "starting_structure": "a calculated one from the Alexandria database"}, "values": {"is_altermagnet": false, "largest_spin_moment_within_a_sphere_μB": 0.36}, "ground_state": {"method": "r²SCAN", "program": "dft", "energy_above_hull_meV_per_atom": 30, "magnetic_order": "antiferromagnetic"}, "notes_on_the_results": {"notes": ["In the calculated order, spins are opposed in all of the Ru–Ru pairs at 4.17 Å and in half at 5.13 Å. The real crystal's pattern can be another.", "It isn't an altermagnet, since a translation takes one spin's atoms to the other's, which makes the two spins' bands the same at every k-point. None of the orders that were searched is one.", "The remaining notes are on the crystal's structure and ground state.", "Without a U, the gap in r²SCAN of a compound with moments on an open d shell can be several times too narrow.", "The ground state leaves out spin–orbit coupling, which is strong on Ru, and can change or remove the moments, and with them the order and any gap."]}}